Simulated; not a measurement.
{"formula": "SbTe3", "space_group": "C2/m", "property": "optical response and colour of a metal", "method": {"name": "r²SCAN+rVV10", "program": "dft", "known_error": "In our tests on 21 metals, its reflectance near 633 nm missed the measured one by 4 percentage points in the median, but by 19 to 28 in copper, TiN and AuAl₂, and in an earlier test by 38 in VN."}, "notes": ["The spectrum is that of independent particles, without local fields or spin–orbit coupling. The free electrons' damping isn't calculated, but taken as 0.1 eV. The transitions between bands are smeared by 0.1 eV, and their lifetimes, which would smooth peaks and dips, are left out.", "A reflectance is a flat surface's at normal incidence, and the colour is that of its mirror reflection in daylight. They and ε are means over polarisations. The film is free-standing and has that mean ε, and the sunlight is AM1.5G. The sphere is far smaller than the wavelength, and a value for a range is a mean over photon energy.", "The lowest plasmon is taken as the first energy at which ε₁ rises through zero with an ε₂ under 2, or under 5 if that zero is sharp. The strongest peak of energy loss can lie far higher."], "values": {"unscreened_plasma_energy_of_free_electrons_eV": 9.69, "least_unscreened_plasma_energy_over_polarisations_eV": 9.34, "polarisation_of_plasmon_and_onset": "none, as they are those of the mean ε", "lowest_plasmon_eV": 5.48, "interband_onset_eV": null, "reflectance_percent": {"450 nm": 91, "550 nm": 93, "633 nm": 94, "650 nm": 94}, "permittivity_at_633_nm": {"ε1": -31, "ε2": 5.4}, "interband_ε2": {"0.5 eV": 109, "0.75 eV": 61, "1 eV": 22, "1.25 eV": 15, "1.5 eV": 8.4, "2 eV": 4.0, "3 eV": 1.9, "5 eV": 0.71}, "plasmonic_quality_−ε1/ε2_at_633_nm": 5.8, "colour_CIELAB": {"L*": 97, "a*": 0, "b*": 1, "C*": 1}, "sunlight_absorbed_by_an_opaque_piece_percent": 6, "daylight_through_a_10_nm_film_percent": 27, "width_of_hyperbolic_range_eV": 0.0, "absorption_of_a_small_sphere_in_water_um2_per_um3": {"400 to 700 nm": 4.5, "700 to 1350 nm": 0.54}, "mean_interband_ε2_from_800_to_2500_nm": 37}, "structure": {"cell": {"a": 7.649, "b": 4.386, "c": 7.854, "beta": 108.38}, "sites": [["Sb", "2a", 0, 0, 0], ["Te", "2d", 0, 0.5, 0.5], ["Te", "4i", 0.2548, 0, 0.7616]], "relaxed_in": "r²SCAN+rVV10", "starting_structure": "a calculated one from the Alexandria database"}, "ground_state": {"method": "r²SCAN+rVV10", "program": "dft", "energy_above_hull_meV_per_atom": 111, "magnetic_order": "none"}, "notes_on_the_results": {"notes": ["The free electrons' plasma energy is 9.69 eV (10.2 perpendicular to the ab plane, 9.5 along a and 9.3 along b). With the transitions between bands, the lowest plasmon lies at 5.48 eV, where the mean ε₁ rises through zero and ε₂, with the free electrons' part, is 0.91.", "Up to 8 eV, the mean ε₂ of the transitions between bands has a local peak of 9.4 at 7.0 eV. It is already over 1 at 0.3 eV, the lowest energy that is looked at, so no onset is given. But it falls under 1 higher up. Counting only energies below 5 eV, it stays there longest from 4.20 eV, and that stretch ends at 6.01 eV. A clear window, in which it stays under 1 just above the plasmon, is looked for only where the plasmon lies under 5 eV.", "At 633 nm, depending on the polarisation, the reflectance runs from 93 to 96%, a contrast of 2 points by the unrounded values.", "Between 0.5 and 5 eV, a small sphere of it in water absorbs with its most prominent peak at 4.48 eV, where its cross-section for each volume is 449 μm² per μm³ and ε is −3.7 + 0.84i for the polarisation that absorbs most. The sphere's plasmon needs ε₁ near −3.5 and a small ε₂.", "From 5.39 eV to 5.59 eV, ε₁ is negative for one polarisation and positive for another, and that is the widest of several such stretches. But to count as hyperbolic it has to be larger in size than ε₂ in both, and no such range is 0.05 eV wide. Within that stretch it comes nearest at 5.52 eV, where ε is −0.26 + 0.71i at 29° from c and 0.37 + 1.1i along b.", "The remaining notes are on the crystal's structure and ground state.", "The crystal's structure is within 0.1 Å of space group R-3m."]}, "run_times": {"this_property": ["r²SCAN+rVV10 single point with independent-particle optics (4 atoms, 500 k-points, 68 bands, k·p interpolation between the k-points): 73 s on 4 vCPUs (AMD EPYC)."]}}